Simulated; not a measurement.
{"formula": "CuAs2O6", "space_group": "P4_2/mnm", "property": "relaxed structure and formation energy", "method": {"name": "r²SCAN+U (U = 3 eV on Cu)", "program": "dft", "known_error": "On oxides, oxysalts and halides of mono- and divalent Cu in our tests, each left out of the fit of its elements' energies, it missed measured formation enthalpies by 0.02 eV per atom on average. Its competing phases and elements may have used any of our builds. Put on one zero, their energies agreed within 0.13 meV per atom in nine of ten, but about one magnetic run in fifty ended in another state."}, "notes": ["A learned potential took the relaxation's first steps, and DFT finished it. No distortion of lower symmetry was looked for, except any that an order of spins or orbitals brings, so the crystal may be unstable against one.", "The hull is built from a list of measured and predicted phases of these elements, in the same method. Most of those were relaxed by a learned potential and then loosely by DFT, which in a few left the potential's cell as it was.", "The energies of the metals with a U, and of O₂, F₂ and Cl₂, each have a shift that is fitted to measured formation enthalpies.", "A label such as O1 counts that element's sites, in the structure's order.", "The formation energy is relative to Cu's fitted energy, black As (not its usual form) and O₂'s fitted energy.", "Its gap is called direct or indirect in the zone of the magnetic cell, which is twice as large as the crystal's primitive cell and folds its bands.", "In our tests on ten oxides and oxychlorides of divalent Cu, the gap in r²SCAN with a U missed measured ones by 0.4 eV on average, and was from 1.0 too narrow to 0.4 too wide.", "r²SCAN+U can choose the wrong magnetic order, or give one to a crystal that really has none."], "caution": "Some of these results are doubtful; see the notes after them.", "values": {"formation_energy_eV_per_atom": -1.165, "energy_above_hull_meV_per_atom": 101, "band_gap_eV": 0.62, "gap_is_direct": false, "least_direct_gap_eV": 0.72, "density_g_per_cm3": 6.09, "volume_Å3_per_atom": 9.38, "magnetic_order": "antiferromagnetic", "kind_of_order_is_decided_in_this_method": true, "net_moment_μB_per_formula_unit": 0.0, "dimensions_of_bonding": 3, "is_polar": false, "nearest_neighbours_Å": {"As–O": 1.83, "Cu–O": 1.96}, "neighbours": {"Cu": "6 O (2 at 1.96 and 4 at 2.03 Å) [CuO₆ octahedron, angles 78 to 102°]", "As": "6 O (2 at 1.83, 2 at 1.84 and 2 at 1.87 Å) [AsO₆ octahedron, angles 76 to 98°]", "O1": "2 As at 1.87 Å and 1 Cu at 1.96 Å", "O2": "2 As at 1.83 and 1.84 Å and 1 Cu at 2.03 Å"}, "lowest_mixture_of_other_formulas": [{"formula": "Cu2As2O7", "space_group": "C2/c", "share_of_atoms": 0.611, "formation_energy_eV_per_atom": -1.21, "structure_is_from": "the Materials Project"}, {"formula": "As2O5", "space_group": "P2_12_12_1", "share_of_atoms": 0.389, "formation_energy_eV_per_atom": -1.315, "structure_is_from": "the Materials Project"}], "energy_above_that_mixture_meV_per_atom": 86}, "structure": {"cell": {"a": 4.391, "c": 8.757}, "sites": [["Cu", "2a", 0, 0, 0], ["As", "4e", 0, 0, 0.3314], ["O", "4f", 0.3152, 0.3152, 0], ["O", "8j", 0.2942, 0.2942, 0.3205]], "relaxed_in": "r²SCAN+U (U = 3 eV on Cu)", "before_relaxation": {"source": "a guess, made by putting other elements into another crystal's structure, and relaxing or resizing it with learned potentials", "space_group": "P4_2/mnm", "cell": {"a": 4.43, "c": 8.669}, "sites": [["Cu", "2a", 0, 0, 0], ["As", "4e", 0, 0, 0.3312], ["O", "4f", 0.3166, 0.3166, 0], ["O", "8j", 0.2976, 0.2976, 0.3226]]}}, "notes_on_the_results": {"notes": ["Through its 6 O, Cu shares edges with 2 As, and corners with 8 As. Through its 6 O, As shares edges with 1 Cu and 1 As, and corners with 4 Cu and 4 As (As–O–As 137°).", "The crystal lies 101 meV per atom above another structure of this formula, one from Alexandria in space group C2/m. That structure has a formation energy of −1.266 eV per atom and 9.9 Å³ per atom, and is listed with 9 atoms in its primitive cell. On its own mesh of k-points, that structure's gap is 1.8 eV in r²SCAN+U (a full calculation may find another magnetic order, and a gap that differs by about 1 eV).", "The relaxed crystal is itself among the listed phases, one built by analogy with a form of CuSb₂O₆.", "Occupations of the d shells' natural orbitals, out of 1 for each spin, with U = 3 eV on Cu: Cu, majority 1.00 × 2, 0.99 × 3 and minority 1.00 × 2, 0.99 × 2, 0.26.", "The electrons with a U may settle in several states, and this is the lowest that a search found in this cell."]}, "run_times": {"relaxation_and_ground_state": ["The learned potential PET-MAD, first guess at the structure, which DFT may not use (18 atoms): 11 s on 4 vCPUs (Intel Xeon).", "r²SCAN+U single point, 10 runs: from 12 s (18 atoms, 100 k-points, light settings) to 61 s (36 atoms, 50 k-points, spin-polarised, light settings) on 4 vCPUs (Intel Xeon), summing to 5.8 min.", "r²SCAN+U single point, 5 runs (spin-polarised): from 16 s (18 atoms, 288 k-points) to 86 s (36 atoms, 108 k-points) on 16 vCPUs (Intel Xeon), summing to 3.1 min.", "r²SCAN+U search for the lowest filling of the orbitals, 2 runs (spin-polarised, light settings): 45 s (36 atoms, 8 k-points) and 9.4 min (18 atoms, 18 k-points) on 4 vCPUs (Intel Xeon).", "r²SCAN+U relaxation (18 atoms, 100 k-points, spin-polarised, 7 steps): 26 s on 16 vCPUs (Intel Xeon).", "r²SCAN+U single point with band energies, 3 runs (36 atoms, 108 k-points, spin-polarised): from 47 s (bands at 19 k-points) to 2.9 min (bands at 102 k-points) on 16 vCPUs (Intel Xeon), summing to 4.7 min.", "Together these used 3.3 vCPU-hours."]}}